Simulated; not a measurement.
{"formula": "AgOF", "space_group": "P-1", "property": "band gap", "method": {"name": "HSE06, without phonons or spin–orbit coupling", "program": "dft", "known_error": "We have no test on such magnets, and in our tests on 44 magnetic insulators of 3d metals HSE06 missed the measured gap by 0.7 eV on average."}, "notes": ["Whether the gap is direct is judged in the zone of the magnetic cell, which is twice as large as the crystal's primitive cell and folds its bands.", "The remaining notes are on the crystal's structure and ground state.", "r²SCAN can choose the wrong magnetic order, or give one to a crystal that really has none."], "caution": "The crystal's structure or ground state is in some doubt; see the notes after the results.", "structure": {"cell": {"a": 3.231, "b": 3.597, "c": 7.81, "alpha": 96.24, "beta": 95.24, "gamma": 88.15}, "sites": [["Ag", "2i", 0.1942, 0.21, 0.3349], ["O", "2i", -0.0603, 0.1385, 0.0457], ["F", "2i", 0.3087, 0.2876, 0.6453]], "relaxed_in": "r²SCAN", "starting_structure": "a calculated one from the Alexandria database"}, "values": {"band_gap_eV": 1.78, "gap_type": "indirect", "least_direct_gap_eV": 2.05, "sizes_of_the_largest_moments_within_atomic_spheres_μB": {"O": 0.54}}, "ground_state": {"method": "r²SCAN", "program": "dft", "energy_above_hull_meV_per_atom": 48, "band_gap_eV": 0.74, "magnetic_order": "antiferromagnetic"}, "notes_on_the_results": {"notes": ["The remaining notes are on the crystal's structure and ground state.", "The crystal's relaxation moved far from the starting structure."]}, "run_times": {"this_property": ["HSE06 single point with band energies (12 atoms, 48 k-points, bands at 2 k-points, spin-polarised): 26 s on 16 vCPUs (AMD EPYC)."]}}